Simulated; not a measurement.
{"formula": "La2Pd4Pt2P", "space_group": "I4/mmm", "property": "electric field gradients and quadrupole couplings", "method": {"name": "r²SCAN", "program": "dft", "known_error": "In our tests on 74 crystals, 83 quadrupole couplings of various elements lay typically 10% from the measured ones, and within 25% four times in five, though small ones can be far off."}, "notes": ["The gradients are for atoms at rest. Vzz is the tensor's principal value of largest size. A coupling is the size of eQVzz/h, for the isotope's tabulated quadrupole moment Q (Stone, IAEA, INDC(NDS)-0833, 2021).", "Spin–orbit coupling is left out, which can move the gradients at and beside Pt. In our tests it moved some heavy elements' by next to nothing, and Bi's in Bi₂Se₃ by over half."], "caution": "Some of these results are doubtful; see the notes after them.", "structure": {"cell": {"a": 6.158, "c": 8.925}, "sites": [["La", "4d", 0, 0.5, 0.25], ["Pd", "8h", 0.272, 0.272, 0], ["Pt", "4e", 0, 0, 0.264], ["P", "2a", 0, 0, 0]], "relaxed_in": "r²SCAN", "starting_structure": "a calculated one from the Alexandria database"}, "values": {"sites": {"La": {"Vzz_1e21_V_per_m2": 4.04, "asymmetry": 0.0, "Vzz_axis": "along c", "isotope": "139La", "quadrupole_coupling_size_MHz": 20.1, "highest_NQR_line_MHz": 4.31}, "Pd": {"Vzz_1e21_V_per_m2": null}, "Pt": {"Vzz_1e21_V_per_m2": null}, "P": {"Vzz_1e21_V_per_m2": 1.14, "asymmetry": 0.0}}}, "ground_state": {"method": "r²SCAN", "program": "dft", "energy_above_hull_meV_per_atom": 50, "magnetic_order": "none"}, "notes_on_the_results": {"notes": ["In 10²¹ V/m², Vzz comes out as −8.43 (asymmetry 0.52) at Pd and −21.5 (asymmetry 0.00) at Pt. That isn't given as a value, since it's what is left of large parts that cancel, on which our codes have disagreed.", "At P, a coarser mesh of k-points may change the gradient by up to a quarter, or by 0.04 × 10²¹ V/m² where it is small."]}, "run_times": {"this_property": ["r²SCAN single point with electric field gradients (9 atoms, 13×13×13 k-mesh): 15 s on 16 vCPUs (AMD EPYC).", "r²SCAN single point with electric field gradients (9 atoms, 1,152 k-points): 28 s on 4 vCPUs (AMD EPYC).", "Together these used 5.9 vCPU-minutes."]}}